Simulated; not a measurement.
{"formula": "BaCuSi2O6", "space_group": "I4/mmm", "property": "relaxed structure and formation energy", "method": {"name": "r²SCAN", "program": "dft", "known_error": "On oxides and halides in our tests, it missed measured formation enthalpies by 0.07 eV per atom and volumes by 1% on average. Its competing phases and elements may have used any of our builds. Put on one zero, their energies agreed within 0.13 meV per atom in nine of ten, but about one magnetic run in fifty ended in another state."}, "notes": ["The hull is built from a list of measured and predicted phases of these elements, in the same method. Most of those were relaxed by a learned potential and then loosely by DFT, which in a few left the potential's cell as it was.", "In our tests the cohesive energies of 22 transition metals missed by 0.4 eV per atom on average, and a compound carries its elements' errors in proportion.", "A label such as O1 counts that element's sites, in the structure's order.", "The formation energy is relative to bcc Ba, fcc Cu, diamond Si and O₂ molecules.", "r²SCAN can choose the wrong magnetic order, or give one to a crystal that really has none."], "caution": "Some of these results are doubtful; see the notes after them.", "structure": {"cell": {"a": 7.117, "c": 10.972}, "sites": [["Ba", "4d", 0, 0.5, 0.25], ["Cu", "4e", 0, 0, 0.3762], ["Si", "8h", 0.2264, 0.2264, 0], ["O", "8i", 0.265, 0, 0], ["O", "16m", 0.1916, 0.1916, 0.3743]], "relaxed_in": "r²SCAN", "before_relaxation": {"source": "a calculated one from the Materials Project", "space_group": "I4/mmm", "cell": {"a": 7.186, "c": 11.191}, "sites": [["Ba", "4d", 0, 0.5, 0.25], ["Cu", "4e", 0, 0, 0.3789], ["Si", "8h", 0.2261, 0.2261, 0], ["O", "8i", 0.2647, 0, 0], ["O", "16m", 0.1925, 0.1925, 0.375]]}}, "values": {"formation_energy_eV_per_atom": -2.688, "energy_above_hull_meV_per_atom": 7, "cohesive_energy_eV_per_atom": 5.92, "band_gap_eV": 1.95, "gap_is_direct": false, "least_direct_gap_eV": 2.0, "density_g_per_cm3": 4.22, "volume_Å3_per_atom": 13.89, "magnetic_order": "antiferromagnetic", "kind_of_order_is_decided_in_this_method": true, "net_moment_μB_per_formula_unit": 0.0, "dimensions_of_bonding": 3, "is_polar": false, "nearest_neighbours_Å": {"Si–O": 1.61, "Cu–O": 1.93, "Ba–O": 2.92}, "neighbours": {"Ba": "12 O (8 at 2.92 and 4 at 3.21 Å)", "Cu": "4 O at 1.93 Å and 1 Cu at 2.72 Å [CuO₄ square]", "Si": "4 O (2 at 1.61 and 2 at 1.63 Å) [SiO₄ tetrahedron, angles 107 to 118°]", "O1": "2 Si at 1.63 Å (161° apart) and 2 Ba at 3.21 Å", "O2": "1 Si at 1.61 Å, 1 Cu at 1.93 Å (Si–O–Cu 120°) and 2 Ba at 2.92 Å"}, "shortest_distances_of_other_pairs_Å": {"Cu–Si": 3.07, "Si–Si": 3.22, "Ba–Si": 3.73, "Ba–Cu": 3.82}, "lowest_mixture_of_other_formulas": [{"formula": "BaSi2O5", "space_group": "Pnma", "share_of_atoms": 0.8, "formation_energy_eV_per_atom": -3.175, "structure_is_from": "the Materials Project"}, {"formula": "CuO", "space_group": "C2/c", "share_of_atoms": 0.2, "formation_energy_eV_per_atom": -0.771, "structure_is_from": "the Materials Project"}], "energy_above_that_mixture_meV_per_atom": 6}, "measured": ["Measured on BaCuSi2O6 (I41/acd): volume 14.07 Å³/atom (293 K, diffraction)."], "notes_on_the_results": {"notes": ["A learned potential took the relaxation's first steps, and DFT finished it. Its relaxation looked for no distortion of lower symmetry, except any that an order of spins or orbitals brings. A separate calculation of its harmonic phonons, in the same method, gave an imaginary mode. That may mean that the crystal would distort at 0 K, but in a metal or a magnet it can also be only an error of that calculation. These values are for the structure as given.", "Through its 12 O, Ba shares edges with 6 Ba, 4 Cu and 8 Si. Through its 4 O, Cu shares edges with 4 Ba, and corners with 4 Si. Through its 4 O, Si shares edges with 4 Ba, and corners with 2 Cu and 2 Si (Si–O–Si 161°).", "The crystal lies 7 meV per atom above another structure of this formula, a measured one (COD 2102629) in space group I4_1/acd. That structure has a formation energy of −2.695 eV per atom and 14.0 Å³ per atom, and is listed with 80 atoms in its primitive cell. On its own mesh of k-points, that structure's gap is 2.0 eV in r²SCAN (a full calculation may find another magnetic order, and a gap that differs by about 1 eV).", "The band gap is indirect, from a point near k = (0.47, 0, 0) to the zone-boundary point k = (0, 0, 1). The least direct gap lies at a point near k = (0.47, 0, 0). Here k is in the reciprocal axes of the conventional cell.", "Without a U, the gap in r²SCAN of a compound with moments on an open d shell can be several times too narrow."]}, "run_times": {"relaxation_and_ground_state": ["r²SCAN single point, 5 runs (20 atoms): from 11 s (75 k-points, light settings) to 26 s (75 k-points, spin-polarised, light settings) on 4 vCPUs, summing to 91 s.", "r²SCAN single point, 8 runs (spin-polarised): from 7 s (20 atoms, 144 k-points) to 26 s (40 atoms, 32 k-points, light settings) on 16 vCPUs, summing to 1.9 min.", "r²SCAN relaxation (20 atoms, 75 k-points, spin-polarised, 6 steps): 12 s on 16 vCPUs (AMD EPYC).", "r²SCAN single point with band energies, 2 runs (20 atoms, 144 k-points, spin-polarised): 17 s (bands at 18 k-points) and 33 s (bands at 43 k-points) on 16 vCPUs (AMD EPYC).", "Together these used 54 vCPU-minutes."]}}